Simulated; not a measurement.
{"formula": "CsCuMn2Cl8", "space_group": "P-3", "property": "effective masses", "method": {"name": "r²SCAN+U+rVV10 without spin–orbit coupling or phonons, as the bare bands' conductivity masses, averaged over each edge's carriers at 300 K", "program": "The DFT code and BoltzTraP2 26.3.1"}, "notes": ["A carrier's mass is the harmonic mean over directions.", "The distance to the next band is the least at one k-point, among the states within 0.1 eV of the edge.", "A density-of-states mass is that of one band with both spins which would hold as many carriers.", "The moments are held in their order, which a real crystal may have lost at 300 K. Another order, even of nearly the same energy, can halve or double a heavy mass.", "These masses can depend strongly on the U, and with the same U two codes differed by a quarter in one of our tests. Real carriers in such a crystal may hop as small polarons, which are left out.", "Coordinates of k are in the reciprocal axes of the conventional cell.", "The remaining notes are on the crystal's structure and ground state.", "r²SCAN binds monovalent Cu in halides too weakly against divalent Cu and the metal, by 0.3 to 0.5 eV for each Cu atom in our tests against measurement. So it makes the real CuCl, CuBr and CuI unstable, and halides with less Cu too stable.", "r²SCAN+U+rVV10 can choose the wrong magnetic order, or give one to a crystal that really has none."], "caution": "Some of these results are doubtful; see the notes after them.", "values": {"electron_mass_mₑ": 2.5, "electron_masses_by_direction_mₑ": {"in the ab plane": 2.6, "along c": 2.4}, "electron_density_of_states_mass_mₑ": 4.8, "effective_density_of_conduction_states_at_300_K_per_cm3": 2.6e+20, "conduction_bottom_at": "near k = (0.11, 0.31, 0.38)", "distance_to_the_next_conduction_band_of_its_spin_eV": 0.02, "distance_to_the_conduction_bottom_of_the_other_spin_eV": 3.87, "hole_mass_mₑ": 3.1, "hole_masses_by_direction_mₑ": {"in the ab plane": 2.7, "along c": 4.5}, "hole_density_of_states_mass_mₑ": 3.1, "effective_density_of_valence_states_at_300_K_per_cm3": 1.3e+20, "valence_top_at": "near k = (0.67, −0.33, 0.4)", "distance_to_the_next_valence_band_of_its_spin_eV": 0.0, "distance_to_the_valence_top_of_the_other_spin_eV": 0.48}, "structure": {"cell": {"a": 6.274, "c": 8.903}, "sites": [["Cs", "1a", 0, 0, 0], ["Cu", "1b", 0, 0, 0.5], ["Mn", "2d", "1/3", "2/3", 0.279], ["Cl", "2d", "1/3", "2/3", 0.0223], ["Cl", "6g", -0.022, 0.2951, 0.3453]], "relaxed_in": "r²SCAN+U+rVV10 (U = 1.7 eV on Mn)", "starting_structure": "a calculated one from the Alexandria database"}, "ground_state": {"method": "r²SCAN+U+rVV10", "program": "dft", "energy_above_hull_meV_per_atom": 83, "magnetic_order": "ferrimagnetic"}, "notes_on_the_results": {"notes": ["HSE06 puts the valence top at Γ, so the holes' masses may differ from these.", "The gap of these bands, 0.29 eV, is well under HSE06's, 0.82, but HSE06 can overstate the gaps of such compounds, so either may be the nearer.", "The real crystal may be a metal, without these band edges.", "The remaining notes are on the crystal's structure and ground state.", "The crystal has moments on Cu, which has no U, and in our tests on such compounds so narrow a gap in r²SCAN+U+rVV10 was typically a seventh of HSE06's."], "on_the_method": {"known_error": "We have no test on magnets or on bands as narrow as its holes', whose masses depend strongly on the functional and the U, and whose real carriers often hop as small polarons."}}, "run_times": {"this_property": ["r²SCAN+U+rVV10 single point with band energies, 6 runs (12 atoms, 150 k-points, spin-polarised): from 10 s (bands at 2 k-points) to 78 s (bands at 320 k-points) on 16 vCPUs, summing to 4.2 min.", "BoltzTraP2, band interpolation and Boltzmann transport (12 atoms, 10 bands, 516 irreducible k-points): 5 s on 4 vCPUs (AMD EPYC).", "Together these used 68 vCPU-minutes."]}}